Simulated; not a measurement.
{"property": "capture of carriers at a defect's level", "host": "bixbyite Y₂O₃", "formula": "Y2O3", "space_group": "Ia-3", "defect": "Ge on a site of Y", "symbol": "Ge_Y", "level": "(0/-1)", "lies_on": "site 1 of Y's 2 kinds (6 O at a mean 2.28 Å in the crystal)", "series": ["Capture at the levels of Ge_Y in bixbyite Y₂O₃", "Capture at the (0/-1) level of Ge_Y in bixbyite Y₂O₃, alone and with a neighbouring defect", "Capture at the (0/-1) level of defects on a site of Y in bixbyite Y₂O₃", "Capture at the (0/-1) level of Ge on a cation's site, in several hosts"], "method": "Every value is calculated by DFT, and not measured, in our plane-wave PAW DFT code. Each is under its method's name: the screened hybrid HSE06; DD-r²SCAN, which is r²SCAN with a share of 1/ε∞ = 0.267 of unscreened exact exchange; the middle-range hybrid HISS; or plain r²SCAN, whose gap is too narrow. The cell has 160 sites, on r²SCAN's lattice, with one mean-value k-point and smooth cutoffs centred on 510 eV (HSE06 and HISS) and 540 eV (DD-r²SCAN and r²SCAN). Each charge's start came from a search of many sites, shapes and spins in r²SCAN and HSE06, on an earlier build. HSE06 relaxed those starts. To find two states that a downhill path joins, one charge's structure is then given the other charge and relaxed. Each method relaxed both states at those spins, and followed each along the line through the minima, with closed shells kept unpolarised. Lower electronic states were searched for at both minima's structures, and not at the other points. The points take a looser SCF tolerance than the default, which moved a test's energy by under 0.2 meV. Where the carrier leaves its orbital on the defect, the difference of the two curves is extended as a straight line. Levels have Kumagai and Oba's correction (Phys. Rev. B 89, 195205), and count from that method's own band edges. The ions beyond the cell are added, as a second vibration that a point charge displaces, to the relaxation energies, Huang–Rhys factors, light, barriers and cross-sections. Cross-sections follow Alkauskas, Yan and Van de Walle (Phys. Rev. B 90, 075202), on each method's anharmonic curves. All take HSE06's electron–phonon coupling with the bands within 26 meV of the edge, uncorrected for the cell's charge, and a point charge's Sommerfeld factor at HSE06's harmonic mean mass. That analysis is by our own code. There is no spin–orbit coupling, dispersion term, vibrational entropy or narrowing of the gap by vibrations.", "lab_check": {"result": "This kind missed most of the marks that were set before it was compared with measurements. Only its levels passed. The figures are HSE06's, mostly for Si, Ge and GaN, and no gate oxide or silicon nitride was checked.", "levels": "Passed in HSE06 and DD-r²SCAN, and missed in the other two. 55 of 57 were found, and missed by 0.13 eV on average (10% of the gap), and by up to 0.67. DD-r²SCAN's missed by 0.13, HISS's by 0.18 and r²SCAN's by 0.28. Differences within a host missed by 0.14 eV, which is 90% of their mean size, though those over 0.2 eV had the right sign in 93% of pairs. The only three in oxides (Ga₂O₃ and ZnO) were all about 0.4 eV too shallow (34 to 71% of their depth). HSE06's gaps of GaN and AlN are 8% too narrow, and the other hybrids' 5 to 16% too wide. Oxides' gaps may be further off.", "relaxation_energies": "Missed. 20 were too large by 0.17 eV on average (53% of the measured mean), as an offset and not a factor, and the other hybrids' were larger still. In GaN about 0.07 eV of that comes from how the measured ones are defined. Changes within a host were good to 28%, and those over 0.1 eV had the right sign in 96% of pairs. Ten phonon energies were 37% too low, largely as they leave out the ions beyond the cell.", "light": "Missed. All 16 energies were too low, by 0.45 eV on average (17%; DD-r²SCAN's missed by 12% and HISS's by 11%) and by up to 1.3 in ZnO, though changes over 0.2 eV within a host all had the right sign. Ten widths in GaN were within 11% on average, but their order was unreliable.", "cross_sections": "Missed badly. 30 of 44 got a value. The 16 that release under three times their relaxation energy were off by a median factor of 10, and by up to 10⁵. The other 14 were off by a median factor of about 6,000, and by up to 10¹⁰ or more, nearly all too low, as were all 7 at attractive centres.", "barriers": "Missed. The cross-sections' own had a value for only 11, which missed by 0.02 eV on average, or as much as their size. Of the 16 classical barriers on the curves, 8 were under 0.1 eV, and the rest were 0.12 to 2.3 eV. So a high barrier or a small cross-section here doesn't show that the real capture is slow."}, "known_error": "A random sample, of 69 levels of 25 defects, was repeated in HSE06 in a cell about twice as large, at one k-point. In gaps over 2 eV the levels moved by 0.3% of the gap on average, the relaxation energies by 1.5% of their mean and the barriers by 5% of theirs. In narrower gaps those were 1.3%, 7% and 27%, the last mostly in a few cases. Cross-sections typically moved under twofold, but at worst by over 10⁵ (in Ge). By the later, fuller set of those repeats, about one in nine distances between the minima, and one in seven Huang–Rhys factors, moved by 10% or more. Searching 26 crossings in all coordinates changed their barriers by about 20% of their mean, and lowered 5 by over 0.1 eV. In a small cell, VASP's HSE06 repeated 172 sums of the two relaxation energies to 0.3% of their mean in the wider gaps, and to 0.5% in the narrower. In one more it ended in another electronic state, and was 55% higher. A barrier that rests on an extended curve is rough. Searching 61 defects again, with three times the random moves, found a lower state at 7 of their 183 stable charges (4%).", "definitions": "Q is the mass-weighted distance along the straight line from the higher charge's minimum (x = 0) to the lower's (x = 1). A charge's relaxation energy is its energy at the other's structure above its own minimum. Its phonon energy is from the cell's curvature along Q about that minimum, and its Huang–Rhys factor counts the phonons in its relaxation. A barrier on the curves is the least classical energy at which the two states meet, with the carrier at its band's edge. Tunnelling or a crossing off the line can make a real activation energy far lower, and a repulsive centre's field adds to it. Marcus's is (released − λ)²/4λ, for the mean relaxation energy λ, where the two are within twofold. A capture is inverted if it releases more than the final charge's relaxation energy. Light's energies are vertical ones, between the level and that band's edge. They're given where they lie in the gap and both charges keep the carrier on the defect, and don't show that it glows. A width is at half height, for a Gaussian. It takes one vibration along the line for all those in the cell, and so is narrower than they would give wherever soft and stiff ones both take part. A cross-section is for direct capture by many phonons alone, into one final structure, and is the coefficient over √(3kT/m), with the density-of-states mass. It leaves out capture through excited or hydrogen-like states, other vibrations, Auger capture and light, so a real one can be far larger. The carrier is taken to be in its band, though many oxides trap holes by themselves. A host's atom between the sites, with an empty site beside it, has sometimes just swung aside by about 1 Å, with its bonds whole. A small v is a vacancy.", "notes_with_values_in_HSE06_unless_they_name_another_method": ["In this host HSE06 traps a hole with no defect, about 0.13 eV from its band's edge. So a defect binds one only by as much as its level is deeper than that.", "Some of these results are doubtful; see the notes after them."], "band_gap_eV": {"HSE06": 5.66, "DD-r²SCAN": 6.82, "HISS": 6.42, "r²SCAN": 4.67}, "level_above_valence_band_eV": {"HSE06": 3.06, "DD-r²SCAN": 3.9, "HISS": 3.72, "r²SCAN": 2.4}, "distance_between_the_minima_u½Å": {"HSE06": 5.4, "DD-r²SCAN": 5.89, "HISS": 5.76, "r²SCAN": 5.19}, "longest_move_of_an_atom_Å": {"HSE06": 0.64, "DD-r²SCAN": 0.69, "HISS": 0.68, "r²SCAN": 0.62}, "part_of_each_relaxation_energy_from_ions_beyond_the_cell_eV": 0.29, "states": [{"charge": 0, "net_spin_μB": 1, "structure_in_HSE06": "One Ge lies on a 6-fold site of Y, with 3 O at 1.89 Å.", "relaxation_energy_eV": {"HSE06": 1.4, "DD-r²SCAN": 1.51, "HISS": 1.58, "r²SCAN": 1.29}, "phonon_energy_meV": {"HSE06": 46, "DD-r²SCAN": 51, "HISS": 51, "r²SCAN": 43}, "Huang_Rhys_factor": {"HSE06": 28.0, "DD-r²SCAN": 28.0, "HISS": 29.0, "r²SCAN": 27.0}}, {"charge": -1, "net_spin_μB": 0, "structure_in_HSE06": "One Ge lies 0.36 Å from a 6-fold site of Y, with 3 O at 2.00 to 2.06 Å.", "relaxation_energy_eV": {"HSE06": 1.61, "DD-r²SCAN": 1.73, "HISS": 1.79, "r²SCAN": 1.46}, "phonon_energy_meV": {"HSE06": 24, "DD-r²SCAN": 25, "HISS": 25, "r²SCAN": 23}, "Huang_Rhys_factor": {"HSE06": 59.0, "DD-r²SCAN": 61.0, "HISS": 64.0, "r²SCAN": 54.0}}], "electron_capture": {"reaction": "Ge_Y(0) + e⁻ → Ge_Y(-1)", "centre": "neutral", "energy_released_eV": {"HSE06": 2.6, "DD-r²SCAN": 2.92, "HISS": 2.7, "r²SCAN": 2.27}, "Marcus's_barrier_eV": {"HSE06": 0.2, "DD-r²SCAN": 0.26, "HISS": 0.15, "r²SCAN": 0.15}, "emitted_light_eV": {"HSE06": 0.99, "DD-r²SCAN": 1.19, "HISS": 0.91, "r²SCAN": 0.82}, "its_width_at_0_K_eV": {"HSE06": 0.47, "DD-r²SCAN": 0.47, "HISS": 0.48, "r²SCAN": 0.45}, "absorbed_light_that_frees_the_carrier_eV": {"HSE06": 4.0, "DD-r²SCAN": 4.43, "HISS": 4.28, "r²SCAN": 3.56}, "direct_multiphonon_cross_section_at_300_K_cm²": {"HSE06": 4.3e-18, "DD-r²SCAN": 2.4e-19, "HISS": 1.7e-17, "r²SCAN": 2.7e-17}, "its_range_among_the_hybrids_in_decades": 1.9, "in_HSE06": {"coupling_eV_per_u½Å": 0.012, "coupling_taken_at": "Ge_Y(-1)", "Sommerfeld_factor_at_300_K": 1.0, "coefficient_at_300_K_cm³_per_s": 7e-11, "cross_section_cm²": {"150 K": 2.8e-18, "450 K": 9.1e-18}, "its_activation_energy_near_300_K_eV": 0.04}}, "hole_capture": {"reaction": "Ge_Y(-1) + h⁺ → Ge_Y(0)", "centre": "attractive", "energy_released_eV": {"HSE06": 3.06, "DD-r²SCAN": 3.9, "HISS": 3.72, "r²SCAN": 2.4}, "barrier_on_the_curves_eV": {"HSE06": "not found, as the level stops moving", "DD-r²SCAN": "not found, as the level stops moving", "HISS": "not found, as the level stops moving"}, "Marcus's_barrier_eV": {"HSE06": 0.4, "DD-r²SCAN": 0.8, "HISS": 0.62, "r²SCAN": 0.19}, "emitted_light_eV": {"HSE06": 1.66, "DD-r²SCAN": 2.39, "HISS": 2.14, "r²SCAN": 1.11}, "its_width_at_0_K_eV": {"HSE06": 0.38, "DD-r²SCAN": 0.37, "HISS": 0.38, "r²SCAN": 0.38}, "absorbed_light_that_frees_the_carrier_eV": {"HSE06": 4.67, "DD-r²SCAN": 5.63, "HISS": 5.51, "r²SCAN": 3.85}, "doubts_on_the_cross_section": "An attractive centre often captures much faster through its hydrogen-like states.", "direct_multiphonon_cross_section_at_300_K_cm²": {"r²SCAN": 2.5e-17}, "in_HSE06": {"coupling_eV_per_u½Å": 0.05, "coupling_taken_at": "Ge_Y(0)", "Sommerfeld_factor_at_300_K": 20.0}}, "agreement_between_methods": {"the_level_lies": {"in the gap's upper half": "HSE06, DD-r²SCAN, HISS and r²SCAN"}, "the_electron's_capture_is": {"inverted": "HSE06, DD-r²SCAN, HISS and r²SCAN"}, "the_hole's_capture_is": {"inverted": "HSE06, DD-r²SCAN, HISS and r²SCAN"}, "range_of_λ_among_the_hybrids_as_percent_of_its_mean": 11}, "atoms_in_HSE06": {"orbital_that_takes_the_carrier": "By Löwdin's projections at x = 0.5 and one k-point, which can make like atoms differ, it has 41% on Ge1 (mostly s), 10% on O2 (mostly p), 7% on O3 (mostly p), 7% on O1 (mostly p) and 7% on O5 (mostly p), and 1% on the half of the atoms that is furthest from the defect.", "bonds_and_near_distances_that_change_most_Å_from_0_to_-1": ["O2–Ge1 1.888 → 2.938", "O5–Ge1 2.622 → 2.001", "O2–Y2 2.429 → 2.155", "Y1–O2 2.460 → 2.251", "O2–Y3 2.348 → 2.144", "O3–Ge1 1.888 → 2.057"], "columns": "atom | place at x = 0, in Å from the defect's middle | move to x = 1, in Å | moments at x = 0 and 1, in μB | Bader charges likewise", "nearest_atoms": ["Ge1 | 0.00 0.00 0.00 | 0.15 -0.28 0.29 | 0.44 0.00 | 1.85 1.34", "O1 | 1.10 -0.97 -1.18 | 0.13 -0.18 -0.04 | 0.08 0.00 | -1.42 -1.45", "O2 | -0.97 1.18 -1.10 | -0.44 0.38 -0.27 | 0.08 0.00 | -1.42 -1.45", "O3 | 1.18 1.11 0.97 | 0.18 0.03 0.20 | 0.08 0.00 | -1.42 -1.45", "O4 | -1.77 -1.64 -1.03 | -0.08 -0.05 -0.09 | 0.06 0.00 | -1.44 -1.45", "O5 | 1.03 -1.77 1.64 | -0.07 0.14 -0.11 | 0.06 0.00 | -1.44 -1.45", "O6 | -1.64 1.03 1.77 | -0.06 0.10 0.12 | 0.06 0.00 | -1.44 -1.45", "Y1 | -2.46 -0.20 -2.50 | 0.00 0.10 0.03 | 0.01 0.00 | 2.23 2.23", "Y2 | -2.79 2.12 0.21 | 0.01 0.03 -0.02 | 0.01 0.00 | 2.24 2.23", "Y3 | -0.11 2.50 -2.85 | -0.07 0.01 0.00 | 0.01 0.00 | 2.23 2.22"]}, "curves_in_HSE06": {"columns": "x | Q in u½Å | the cell's energy in eV above its own minimum, of Ge_Y(0) | of Ge_Y(-1). Brackets mark a point that the curve leaves out, as one charge's electrons are changing their state there or before it, and a dash one that wasn't obtained.", "points": ["-0.40 | -2.17 | 2.685 | 5.153", "-0.33 | -1.77 | 1.458 | 3.764", "-0.24 | -1.28 | 0.614 | 2.688", "-0.20 | -1.08 | 0.398 | 2.365", "0.00 | 0.00 | 0.000 | 1.319", "0.17 | 0.90 | 0.119 | 0.879", "0.33 | 1.80 | 0.335 | 0.580", "0.50 | 2.70 | 0.550 | 0.350", "0.67 | 3.60 | 0.741 | 0.171", "0.83 | 4.50 | 0.917 | 0.048", "1.00 | 5.40 | 1.106 | 0.000", "1.29 | 6.99 | 1.612 | 0.214", "1.47 | 7.95 | 2.182 | 0.662", "1.64 | 8.86 | 3.087 | 1.477", "1.79 | 9.65 | 4.365 | 2.691"]}, "host_crystal": {"primitive_cell_Å": ["5.3045 5.3045 5.3045", "5.3045 -5.3045 -5.3045", "-5.3045 5.3045 -5.3045"], "supercell_matrix": [[-1, 1, 0], [0, -1, 1], [1, 2, 1]], "nearest_image_Å": 15, "means_over_directions_in_r²SCAN": {"optical_permittivity": 3.75, "static_permittivity": 12.8, "mean_longitudinal_optical_phonon_meV": 74}, "masses_of_one_band_and_valley_in_HSE06": {"electron": {"density_of_states": 0.52, "harmonic_mean": 0.52}, "hole": {"density_of_states": 2.9, "harmonic_mean": 2.5}}}, "notes_on_the_results": {"notes_with_values_in_HSE06_unless_they_name_another_method": ["Ge_Y(0) is never the lowest charge (a negative U), by at least 0.60 eV: +1 and -1 are equal at 3.66 eV from the valence band's edge, though their lowest states and its own aren't all on one kind of site.", "In HSE06, DD-r²SCAN and HISS the level stops moving along the line before it reaches the valence band. An excited state, which an extended curve may follow, or other motions could still take it there, so this doesn't show that holes are captured slowly.", "In HSE06, DD-r²SCAN, HISS and r²SCAN an atom moves by over 0.6 Å, so one straight vibration describes the change only roughly."]}, "run_times": ["HSE06 relaxation and search for lower electronic states in our DFT code, 3 runs (160 atoms): 28 to 33 s each on one H100.", "HSE06 in our DFT code: both charges' relaxations, the points of both curves, and the searches for lower electronic states (160 atoms): 264 s on one H100.", "HSE06 relaxation of the perfect supercell, and band edges in the primitive cell, in our DFT code (160 atoms): 20 s on one H200.", "HSE06 electron–phonon couplings with the band edges in our DFT code (160 atoms): 290 s on one H100.", "DD-r²SCAN in our DFT code: both charges' relaxations, the points of both curves, and the searches for lower electronic states (160 atoms): 336 s on one H100.", "DD-r²SCAN relaxation of the perfect supercell, and band edges in the primitive cell, in our DFT code (160 atoms): 20 s on one H200.", "HISS in our DFT code: both charges' relaxations, the points of both curves, and the searches for lower electronic states (160 atoms): 303 s on one H100.", "HISS relaxation of the perfect supercell, and band edges in the primitive cell, in our DFT code (160 atoms): 37 s on one H200.", "r²SCAN in our DFT code: both charges' relaxations, the points of both curves, and the searches for lower electronic states (160 atoms): 1,150 s on 32 vCPUs (AMD EPYC 9755).", "r²SCAN relaxation of the perfect supercell, and band edges in the primitive cell, in our DFT code (160 atoms): 18 s on 32 vCPUs (AMD EPYC)."]}